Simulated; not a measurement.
{"formula": "Ni3ZnSi5", "space_group": "C2/c", "property": "optical response and colour of a metal", "method": {"name": "r²SCAN", "program": "dft", "known_error": "In our tests on 21 metals, its reflectance near 633 nm missed the measured one by 4 percentage points in the median, but by 19 to 28 in copper, TiN and AuAl₂, and in an earlier test by 38 in VN."}, "notes": ["The spectrum is that of independent particles, without local fields or spin–orbit coupling. The free electrons' damping isn't calculated, but taken as 0.1 eV. The transitions between bands are smeared by 0.1 eV, and their lifetimes, which would smooth peaks and dips, are left out.", "A reflectance is a flat surface's at normal incidence, and the colour is that of its mirror reflection in daylight. They and ε are means over polarisations. The film is free-standing and has that mean ε, and the sunlight is AM1.5G. The sphere is far smaller than the wavelength, and a value for a range is a mean over photon energy. The dip is the lowest clear local minimum from 390 to 750 nm, and its place is only rough.", "The lowest plasmon is taken as the first energy at which ε₁ rises through zero with an ε₂ under 2, or under 5 if that zero is sharp. The strongest peak of energy loss can lie far higher. Over 8 eV ε₁ often grazes zero, so the plasmon can be many eV wide, and another zero could have counted. Its energy hasn't been tested against measurement."], "structure": {"cell": {"a": 12.092, "b": 5.409, "c": 7.598, "beta": 108.43}, "sites": [["Ni", "4a", 0, 0, 0], ["Ni", "8f", 0.1731, 0.4881, 0.3368], ["Zn", "4e", 0, 0.7363, 0.25], ["Si", "4e", 0, 0.2478, 0.25], ["Si", "8f", 0.1641, 0.2533, 0.5856], ["Si", "8f", 0.1659, 0.2487, 0.0801]], "relaxed_in": "r²SCAN", "starting_structure": "a guess, made by putting other elements into another crystal's structure, and relaxing or resizing it with learned potentials"}, "values": {"unscreened_plasma_energy_of_free_electrons_eV": 5.55, "least_unscreened_plasma_energy_over_polarisations_eV": 5.02, "polarisation_of_plasmon_and_onset": "in the direction in which the crystal conducts best", "lowest_plasmon_eV": 19.42, "interband_onset_eV": null, "reflectance_percent": {"450 nm": 50, "550 nm": 39, "633 nm": 32, "650 nm": 32}, "permittivity_at_633_nm": {"ε1": 4.7, "ε2": 8.0}, "dip_in_reflectance": {"wavelength_nm": 640, "reflectance_percent": 32}, "interband_ε2": {"0.5 eV": 65, "0.75 eV": 33, "1 eV": 16, "1.25 eV": 9.3, "1.5 eV": 7.4, "2 eV": 7.8, "3 eV": 21, "5 eV": 11}, "colour_CIELAB": {"L*": 69, "a*": -3, "b*": -12, "C*": 12}, "sunlight_absorbed_by_an_opaque_piece_percent": 42, "daylight_through_a_10_nm_film_percent": 35, "width_of_hyperbolic_range_eV": 0.0, "absorption_of_a_small_sphere_in_water_um2_per_um3": {"400 to 700 nm": 12, "700 to 1350 nm": 10}, "mean_interband_ε2_from_800_to_2500_nm": 22}, "ground_state": {"method": "r²SCAN", "program": "dft", "energy_above_hull_meV_per_atom": 0, "magnetic_order": "none"}, "notes_on_the_results": {"notes": ["The free electrons' plasma energy is 5.55 eV (6.0 at 29° from c, 5.6 at 10° from a and 5.0 along b). The plasmon is given for light polarised in the direction in which the crystal conducts best. That polarisation's ε₁ first rises through zero at 1.77 eV, but with an ε₂ of 7.5 that is too damped to count as a plasmon. The lowest zero that is sharp, or has little loss, is the plasmon at 19.42 eV.", "Up to 8 eV, the mean ε₂ of the transitions between bands has a local peak of 21 at 3.0 eV. For light polarised in the direction in which the crystal conducts best, the ε₂ of the transitions between bands is already over 1 at 0.3 eV, the lowest energy that is looked at, so no onset is given. A clear window, in which it stays under 1 just above the plasmon, is looked for only where the plasmon lies under 5 eV.", "Between 0.5 and 5 eV, a small sphere of it in water absorbs with its most prominent peak at 1.65 eV, where its cross-section for each volume is 22 μm² per μm³ and ε is −3.1 + 7.8i for the polarisation that absorbs most. By 5 eV that cross-section has risen further, to 44. The sphere's plasmon needs ε₁ near −3.5 and a small ε₂.", "From 4.37 eV to 4.74 eV, ε₁ is negative for one polarisation and positive for another, and that is the widest of several such stretches. But to count as hyperbolic it has to be larger in size than ε₂ in both, and no such range is 0.05 eV wide. Within that stretch it comes nearest at 4.45 eV, where ε is −0.47 + 10i at 29° from c and 0.46 + 9.9i at 47° from a."]}, "run_times": {"this_property": ["r²SCAN single point with independent-particle optics (18 atoms, 240 k-points, 120-point k-mesh for the optics, 192 bands, k·p interpolation between the k-points): 64 s on 16 vCPUs (AMD EPYC)."]}}